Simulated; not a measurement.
{"formula": "Ca12Au5N2", "space_group": "C2/m", "property": "orbital make-up of the electronic states", "method": {"name": "r²SCAN, with Löwdin's projections of the states", "program": "our DFT code", "known_error": "In our tests on 61 crystals, our DFT code and VASP agreed within 0.05 eV on a centre and 1 point on a share nine times in ten, but another choice of orbitals often changes a share by 10 to 60% of itself, and typically moves a centre by 0.1 eV, or by 0.3 for an early metal's d and 0.7 for a metal's p."}, "notes": ["Our DFT code projects the states on free atoms' orbitals, made orthogonal by Löwdin's method, and our own script averages over energy, so counts and shares are approximate.", "A shell's centre is the mean energy of the middle 80% of its filled states, over all its element's atoms, and its marks are the means around their 10% and 90% points. Its count includes its share of the bonds, so a formally empty shell has one too.", "What a shell has below the lowest energy that is counted, as in the 2s bands of N, O and F, is left out, so its count can be short.", "Energies are from the Fermi level, and states are counted down to −12 eV. A shell may have gaps between its marks, so its centre is a mean and needn't be a level. Weight in a distant band can pull a mark far out, and the centre too.", "Densities of states are of both spins, and are converged to about 5%, except beside narrow peaks and in dips. Those at the Fermi level are averaged over about 0.1 eV, so beside a steep edge they take in its tail.", "The empty d shell of Ca is projected on for the shares, and not for the counts.", "The d shell of Ca is wide enough to take in part of the neighbours' states, so its weight at the Fermi level can be too high.", "These states are calculated without spin–orbit coupling, which would split Au 5d."], "caution": "Some of these results are doubtful; see the notes after them.", "values": {"filled_shells": {"Au 5d": {"electrons_per_atom": 9.9, "centre_eV": -5.04, "lower_mark_eV": -5.2, "upper_mark_eV": -4.9}, "N 2p": {"electrons_per_atom": 4.9, "centre_eV": -2.65, "lower_mark_eV": -3.1, "upper_mark_eV": -1.8}}, "states_at_the_fermi_level_per_eV_per_atom": 0.36, "mean_states_per_eV_per_atom_in_ranges_from_the_fermi_level": {"−1.5 to 0 eV": 0.42, "−0.3 to 0 eV": 0.36, "0 to 0.3 eV": 0.49, "0 to 1.5 eV": 0.75}, "shares_at_the_fermi_level_percent": {"Ca 3d": 47, "N 2p": 4, "Au 5d": 1, "the rest": 48}, "states_at_the_fermi_level_per_eV_per_atom_of_its_element": {"Ca 3d": 0.27, "Au 5d": 0.016, "N 2p": 0.12}}, "structure": {"cell": {"a": 16.087, "b": 7.496, "c": 9.181, "beta": 106.77}, "sites": [["Ca", "4i", 0.0013, 0, 0.3243], ["Ca", "4i", 0.4997, 0, 0.6828], ["Ca", "8j", 0.1481, 0.2492, 0.0727], ["Ca", "8j", 0.1573, 0.2584, 0.5801], ["Au", "2a", 0, 0, 0], ["Au", "4i", 0.3062, 0, 0.1464], ["Au", "4i", 0.3076, 0, 0.6605], ["N", "4h", 0, 0.2458, 0.5]], "relaxed_in": "r²SCAN", "starting_structure": "a calculated one from the Alexandria database"}, "ground_state": {"method": "r²SCAN", "program": "our DFT code", "energy_above_hull_meV_per_atom": 64, "magnetic_order": "none"}, "notes_on_the_results": {"notes": ["Within 1.5 eV of the Fermi level the density of states, per eV and atom and averaged over about 0.1 eV, is highest (1.07) at +0.95 eV. Within 1.5 eV of the Fermi level it is lowest (0.32) at −0.10 eV.", "The rest of the states lies in shells that aren't named, such as most elements' outer s, or in no orbital, as between the atoms. At the Fermi level it is so large that the named shells are a poor description. Most metals' empty p shells aren't projected on, so their neighbours' counts and shares take in part of that weight."]}, "run_times": {"this_property": ["Our DFT code, r²SCAN single point with density of states, 2 runs (19 atoms, 144 k-points, 800-point k-mesh for the density of states): 2.6 to 2.7 min each on 16 vCPUs (Intel Xeon).", "Of these, the runs added for the analysis of the shells (methods run: r²SCAN) used 43 vCPU-minutes.", "Of these, the runs added for the analysis of the Fermi level (methods run: r²SCAN) used 41 vCPU-minutes.", "A calculation may also rest on runs that weren't added for it."]}}